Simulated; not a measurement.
{"formula": "PrCuPb", "space_group": "P6_3/mmc", "property": "electric field gradients and quadrupole couplings", "method": {"name": "r²SCAN", "program": "our DFT code", "known_error": "In our tests on 74 crystals, 83 quadrupole couplings of various elements lay typically 10% from the measured ones, and within 25% four times in five, though small ones can be far off."}, "notes": ["The gradients are for atoms at rest. Vzz is the tensor's principal value of largest size. A coupling is the size of eQVzz/h, for the isotope's tabulated quadrupole moment Q (Stone, IAEA, INDC(NDS)-0833, 2021).", "Spin–orbit coupling is left out, which can move the gradients at and beside Pb. In our tests it moved some heavy elements' by next to nothing, and Bi's in Bi₂Se₃ by over half.", "In our tests on five metals of lanthanides with 4f in the core, each relaxed in both codes, our DFT code's and VASP's gradients at atoms other than the lanthanide and Pt differed by up to a quarter, and small ones and their asymmetries by more.", "Any hyperfine field from the 4f moments of Pr is left out.", "The remaining notes are on the crystal's structure and ground state.", "A real form can lie above another if it is made at high pressure or temperature. DFT can also misrank two forms, as r²SCAN puts rutile above anatase, and hcp Co above bcc.", "Pr is calculated as trivalent, with its 4f electrons held in the core, so their moment and levels are left out. Its PAW file is pslibrary's, regenerated with an added f projector that was set by agreement with VASP.", "The ground state's values with spin–orbit coupling are our DFT code's without it, plus the changes that VASP finds in r²SCAN, since our DFT code can't add it with our PAW files that hold 4f electrons in the core."], "caution": "Some of these results are doubtful; see the notes after them.", "structure": {"cell": {"a": 4.617, "c": 8.095}, "sites": [["Pr", "2a", 0, 0, 0], ["Cu", "2c", "1/3", "2/3", 0.25], ["Pb", "2d", "1/3", "2/3", 0.75]], "relaxed_in": "r²SCAN", "starting_structure": "a calculated one from the Materials Project"}, "values": {"sites": {"Pr": {"Vzz_1e21_V_per_m2": null}, "Cu": {"Vzz_1e21_V_per_m2": 4.67, "asymmetry": 0.0, "Vzz_axis": "along c", "isotope": "63Cu", "quadrupole_coupling_size_MHz": 24.8, "highest_NQR_line_MHz": 12.4}, "Pb": {"Vzz_1e21_V_per_m2": null}}}, "ground_state": {"method": "r²SCAN", "program": "our DFT code", "energy_above_hull_meV_per_atom": 46, "magnetic_order_without_4f_moments": "none"}, "notes_on_the_results": {"notes": ["In 10²¹ V/m², Vzz comes out as −1.58 (asymmetry 0.00) at Pr. That isn't given as a value, since the 4f electrons are frozen as a round shell, which leaves out their own gradient.", "In 10²¹ V/m², Vzz comes out as −0.02 (asymmetry 0.00) at Pb. That isn't given as a value, since it changes much with the k-points.", "By Löwdin's projections, Cu's d orbitals hold 9.77 electrons, and dxy + dx²−y² − (dxz + dyz)/2 − dz² is −0.05, with z along the axis of Vzz. These counts move charge from anions to cations, so they compare only between sites with like neighbours, and to about 0.03 electron. A positive imbalance makes Vzz more positive, but uneven p orbitals, which aren't counted, often outweigh it.", "The remaining notes are on the crystal's structure and ground state.", "The crystal lies 46 meV per atom above another structure of this formula, one from Alexandria in space group F-43m."]}, "run_times": {"this_property": ["Our DFT code, r²SCAN single point with electric field gradients (6 atoms, 3,240 k-points): 11 s on 16 vCPUs (AMD EPYC).", "Our DFT code, r²SCAN single point with electric field gradients (6 atoms, 1,568 k-points): 16 s on 4 vCPUs (AMD EPYC).", "Our DFT code, r²SCAN single point (6 atoms, 726 k-points): 17 s on 4 vCPUs (AMD EPYC).", "Together these used 5.1 vCPU-minutes."]}}